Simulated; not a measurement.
{"formula": "Mg2Pd3Al5", "space_group": "Cmc2_1", "property": "electric field gradients and quadrupole couplings", "method": {"name": "r²SCAN", "program": "our DFT code", "known_error": "In our tests on 74 crystals, 83 quadrupole couplings of various elements lay typically 10% from the measured ones, and within 25% four times in five, though small ones can be far off."}, "notes": ["The gradients are for atoms at rest. Vzz is the tensor's principal value of largest size. A coupling is the size of eQVzz/h, for the isotope's tabulated quadrupole moment Q (Stone, IAEA, INDC(NDS)-0833, 2021). A site's number counts its element's sites in the structure's order."], "caution": "Some of these results are doubtful; see the notes after them.", "structure": {"cell": {"a": 4.247, "b": 24.367, "c": 6.339}, "sites": [["Mg", "4a", 0, 0.0281, 0], ["Mg", "4a", 0, 0.3056, 0.2415], ["Pd", "4a", 0, 0.126, 0.7714], ["Pd", "4a", 0, 0.273, 0.7527], ["Pd", "4a", 0, 0.4661, 0.8078], ["Al", "4a", 0, 0.0899, 0.3933], ["Al", "4a", 0, 0.199, 0.0508], ["Al", "4a", 0, 0.1995, 0.461], ["Al", "4a", 0, 0.3773, 0.5961], ["Al", "4a", 0, 0.4321, 0.1872]], "relaxed_in": "r²SCAN", "starting_structure": "a calculated one from the Alexandria database"}, "values": {"sites": {"Mg1": {"Vzz_1e21_V_per_m2": 0.4, "asymmetry": 0.64, "isotope": "25Mg", "quadrupole_coupling_size_MHz": 1.93, "highest_NQR_line_MHz": 0.542}, "Mg2": {"Vzz_1e21_V_per_m2": 1.66, "asymmetry": 0.57, "isotope": "25Mg", "quadrupole_coupling_size_MHz": 7.98, "highest_NQR_line_MHz": 2.27}, "Pd1": {"Vzz_1e21_V_per_m2": -1.83, "asymmetry": 0.96, "isotope": "105Pd", "quadrupole_coupling_size_MHz": 29.1, "highest_NQR_line_MHz": 7.75}, "Pd2": {"Vzz_1e21_V_per_m2": -4.55, "asymmetry": 0.38, "isotope": "105Pd", "quadrupole_coupling_size_MHz": 72.6, "highest_NQR_line_MHz": 21.2}, "Pd3": {"Vzz_1e21_V_per_m2": 6.4, "asymmetry": 0.26, "isotope": "105Pd", "quadrupole_coupling_size_MHz": 102, "highest_NQR_line_MHz": 30.2}, "Al1": {"Vzz_1e21_V_per_m2": 2.29, "asymmetry": 0.81, "Vzz_axis": "at 64° to its shortest bond (to Pd)", "isotope": "27Al", "quadrupole_coupling_size_MHz": 8.11, "highest_NQR_line_MHz": 2.21}, "Al2": {"Vzz_1e21_V_per_m2": 2.05, "asymmetry": 0.9, "Vzz_axis": "at 70° to its shortest bond (to Pd)", "isotope": "27Al", "quadrupole_coupling_size_MHz": 7.25, "highest_NQR_line_MHz": 1.95}, "Al3": {"Vzz_1e21_V_per_m2": -1.3, "asymmetry": 0.21, "Vzz_axis": "at 60° to its shortest bond (to Pd)", "isotope": "27Al", "quadrupole_coupling_size_MHz": 4.59, "highest_NQR_line_MHz": 1.37}, "Al4": {"Vzz_1e21_V_per_m2": -2.13, "asymmetry": 0.3, "Vzz_axis": "towards a neighbouring Pd", "isotope": "27Al", "quadrupole_coupling_size_MHz": 7.56, "highest_NQR_line_MHz": 2.23}, "Al5": {"Vzz_1e21_V_per_m2": 1.76, "asymmetry": 0.2, "Vzz_axis": "at 46° to its shortest bond (to Pd)", "isotope": "27Al", "quadrupole_coupling_size_MHz": 6.23, "highest_NQR_line_MHz": 1.86}}}, "ground_state": {"method": "r²SCAN", "program": "our DFT code", "energy_above_hull_meV_per_atom": 74, "magnetic_order": "none"}, "notes_on_the_results": {"notes": ["By Löwdin's projections, Al1's p orbital along the axis of Vzz holds 0.69 electrons, and the two across it 0.85 each on average; Al2's p orbital along the axis of Vzz holds 0.76 electrons, and the two across it 0.89 each on average; Al4's p orbital along the axis of Vzz holds 0.88 electrons, and the two across it 0.74 each on average. These counts move charge from anions to cations, so they compare only between sites with like neighbours, and to about 0.03 electron. In our tests an imbalance of under 0.2 electron followed the gradient poorly.", "The gradient at Pd1, Pd2 and Pd3 is what is left of large parts that cancel. In our repeats of gradients over 0.3 × 10²¹ V/m² that passed our other checks, our DFT code's and VASP's sizes differed by over a quarter at 3 of 36 sites of Pd and 12 of 55 of Pt.", "At Mg1, Mg2, Pd1, Pd2 and Pd3, a coarser mesh of k-points may change the gradient by up to a quarter, or by 0.04 × 10²¹ V/m² where it is small.", "Where the asymmetry is near 1, Vzz's sign and axis say little."]}, "run_times": {"this_property": ["Our DFT code, r²SCAN single point with electric field gradients, 2 runs (20 atoms): 22 s (336 k-points) and 31 s (640 k-points) on 16 vCPUs (AMD EPYC).", "Our DFT code, r²SCAN single point (20 atoms, 336 k-points): 29 s on 16 vCPUs (AMD EPYC).", "Together these used 22 vCPU-minutes."]}}